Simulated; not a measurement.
{"formula": "HfNiCuAl", "space_group": "P-3m1", "property": "plasma frequency and Fermi velocity", "method": {"name": "r²SCAN", "program": "The DFT code and BoltzTraP2 26.3.1", "known_error": "In our tests on 28 metals, its plasma frequencies missed the measured ones by 13% in the median and were mostly too high, most of all in the magnets Fe and FeSn, at 1.7 and 2.6 times the measured."}, "notes": ["BoltzTraP2 interpolated the bands from 202 irreducible k-points. The sums over the Fermi surface are at 300 K, without spin–orbit coupling. The plasma frequency is Drude's, unscreened. All electrons are taken to have one mean free path λ, which isn't calculated. Correlations that make electrons heavier are left out."], "values": {"plasma_frequency_eV": 3.72, "rms_fermi_velocity_1e5_m_per_s": 4.19, "resistivity_times_mean_free_path_1e-16_ohm_m2": 16.0, "lowest_plasma_frequency_eV": 2.59, "highest_plasma_frequency_eV": 4.17, "resistivity_times_mean_free_path_along_best_axis_1e-16_ohm_m2": 13.1, "resistivity_times_mean_free_path_along_worst_axis_1e-16_ohm_m2": 28.7}, "structure": {"cell": {"a": 4.116, "c": 7.957}, "sites": [["Hf", "2d", "1/3", "2/3", 0.2401], ["Ni", "2d", "1/3", "2/3", 0.9152], ["Cu", "2d", "1/3", "2/3", 0.5866], ["Al", "1a", 0, 0, 0], ["Al", "1b", 0, 0, 0.5]], "relaxed_in": "r²SCAN", "starting_structure": "a calculated one from the Open Quantum Materials Database"}, "ground_state": {"method": "r²SCAN", "program": "dft", "energy_above_hull_meV_per_atom": 7, "magnetic_order": "none"}, "notes_on_the_results": {"notes": ["The plasma frequency is 4.17 eV in the ab plane and 2.59 along c, with a root mean square of 3.72. On their own k-mesh, these sums have 0.44 states per eV and atom at the Fermi level.", "The resistivity times λ is 13.1 × 10⁻¹⁶ Ω m² in the ab plane and 28.7 along c, with a harmonic mean of 16.0."]}, "run_times": {"this_property": ["r²SCAN single point with band energies (8 atoms, 450 k-points, bands at 84 k-points): 22 s on 4 vCPUs (Intel Xeon).", "r²SCAN single point with band energies, 2 runs (8 atoms, 450 k-points): 10 s (bands at 202 k-points) and 15 s (bands at 320 k-points) on 16 vCPUs (Intel Xeon).", "BoltzTraP2, band interpolation and Boltzmann transport, 2 runs (8 atoms, 6 bands): 6 s (84 irreducible k-points) and 6 s (202 irreducible k-points) on 4 vCPUs (AMD EPYC).", "Together these used 8.9 vCPU-minutes."]}}